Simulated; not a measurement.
{"series": "A molecule parts over two of the surface's atoms (the proton's relay: none; the surface: bare MgO(100); the atoms to which its halves are drawn: Mg and O)", "what_changes": "the etchant", "about": "These values are gathered from the members' own records, and the series may have further members that aren't given here. A pair of members is compared in the methods that have both. The methods disagree on it if two put it in opposite orders, each by more than any stated margin, and it's otherwise too close to tell if one is within that margin. Signs are counted likewise. A percentage is null where the mean size is within the margin. Agreement between methods doesn't show that they're right.", "quantities": [{"quantity": "the largest rise on the whole way from the reactants to the products, any desorption included, in eV", "methods_and_checks": ["Plane-wave PAW DFT on slabs in VASP 6.6.1, with no zero-point terms. A learned potential proposed the structures, r²SCAN+rVV10 converged them, and any other method is a single point on those. This sort of step hasn't been checked against measurements. Where 17 saddles from the same search were set against experiments, mostly for small molecules on silicon and metals, r²SCAN+rVV10's energy from the gas was off by 0.38 eV on average (70% of their mean size), and too low in 16. These checks, and any counts of repeated searches, are from calculations in our DFT code, another code. The quickest 26 of 28 steps that were searched afresh in both codes had the same sort of outcome, though in one a search found only a part of the path. Their r²SCAN+rVV10 barriers and other energies differed by a mean 0.018 eV (under 2%), and by at most 0.05 eV but for two reaction energies (0.13 and 0.28 eV), whose searches probably found different products. The other 2 weren't compared. RPBE has no dispersion term, so can put a state that dispersion binds, as it does a large adsorbed molecule, far too high. The methods' agreement is therefore also counted without it."], "members": [{"member": "HCl", "note": "No saddle was found.", "r²SCAN+rVV10": 0.0}, {"member": "HF", "note": "No saddle was found.", "r²SCAN+rVV10": 0.0}]}, {"quantity": "the reaction energy, in eV", "methods_and_checks": ["Plane-wave PAW DFT on slabs in VASP 6.6.1, with no zero-point terms. A learned potential proposed the structures, r²SCAN+rVV10 converged them, and any other method is a single point on those. This sort of step hasn't been checked against measurements. Where 17 saddles from the same search were set against experiments, mostly for small molecules on silicon and metals, r²SCAN+rVV10's energy from the gas was off by 0.38 eV on average (70% of their mean size), and too low in 16. These checks, and any counts of repeated searches, are from calculations in our DFT code, another code. The quickest 26 of 28 steps that were searched afresh in both codes had the same sort of outcome, though in one a search found only a part of the path. Their r²SCAN+rVV10 barriers and other energies differed by a mean 0.018 eV (under 2%), and by at most 0.05 eV but for two reaction energies (0.13 and 0.28 eV), whose searches probably found different products. The other 2 weren't compared. RPBE has no dispersion term, so can put a state that dispersion binds, as it does a large adsorbed molecule, far too high. The methods' agreement is therefore also counted without it."], "members": [{"member": "HCl", "note": "Its path ends as Cl (on 1 Mg) + H (on 1 O).", "r²SCAN+rVV10": -1.35, "HSE06-D3(BJ)": -1.46, "rev-vdW-DF2": -1.15, "RPBE": -0.79}, {"member": "HF", "note": "Its path ends as F (on 1 Mg) + H (on 1 O).", "r²SCAN+rVV10": -1.16, "HSE06-D3(BJ)": -1.11, "rev-vdW-DF2": -1.0, "RPBE": -0.67}], "agreement": {"margin": 0.03, "all methods but RPBE": {"on_each_member's_sign": {"agree": 2, "disagree": 0}, "on_each_pair's_order": {"agree": 1, "disagree": 0}}, "all methods": {"on_each_member's_sign": {"agree": 2, "disagree": 0}, "on_each_pair's_order": {"agree": 1, "disagree": 0}}, "HSE06-D3(BJ) against r²SCAN+rVV10": {"on_each_member's_sign": {"agree": 2, "disagree": 0}, "on_each_pair's_order": {"agree": 1, "disagree": 0}, "mean_difference": -0.03, "mean_absolute_difference_as_percent_of_the_mean_size": 6.4, "mean_absolute_difference_in_changes_between_members_as_percent_of_their_mean_size": 84.2}, "rev-vdW-DF2 against r²SCAN+rVV10": {"on_each_member's_sign": {"agree": 2, "disagree": 0}, "on_each_pair's_order": {"agree": 1, "disagree": 0}, "mean_difference": 0.18, "mean_absolute_difference_as_percent_of_the_mean_size": 14.3, "mean_absolute_difference_in_changes_between_members_as_percent_of_their_mean_size": 21.1}, "RPBE against r²SCAN+rVV10": {"on_each_member's_sign": {"agree": 2, "disagree": 0}, "on_each_pair's_order": {"agree": 1, "disagree": 0}, "mean_difference": 0.525, "mean_absolute_difference_as_percent_of_the_mean_size": 41.8, "mean_absolute_difference_in_changes_between_members_as_percent_of_their_mean_size": 36.8}}}]}